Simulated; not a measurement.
{"formula": "TiTe2", "space_group": "P-3m1", "property": "relaxed structure and ground state", "method": {"name": "optB88-vdW", "program": "VASP 6.6.1", "in_general": "The crystal is relaxed with density functional theory in VASP, a plane-wave PAW code, using optB88-vdW, a nonlocal van der Waals functional, with spin. DFT starts from a learned potential's guess (PET-MAD or PET-OMat) where that lies near the starting structure, and from the starting structure too where the guess goes far. A few collinear magnetic orders are tried wherever a moment survives, and the relaxation keeps the starting symmetry unless such an order lowers it. All this is at 0 K, for perfectly ordered crystals, without zero-point energy, spin–orbit coupling or a Hubbard U. VASP gives the energies, forces and stresses, and our own optimiser moves the atoms and the cell, with the stress corrected for the finite cutoff."}, "values": {"volume_Å3_per_atom": 27.49, "density_g_per_cm3": 6.1, "formation_energy_eV_per_atom": -0.723, "band_gap_eV": 0.0, "magnetic_order": "none"}, "structure": {"cell": {"a": 3.796, "c": 6.611}, "sites": [["Ti", "1a", 0, 0, 0], ["Te", "2d", "1/3", "2/3", 0.2593]], "relaxed_in": "optB88-vdW", "starting_structure": "a measured one from the Crystallography Open Database", "before_relaxation": {"space_group": "P-3m1", "cell": {"a": 3.777, "c": 6.498}, "sites": [["Ti", "1a", 0, 0, 0], ["Te", "2d", "1/3", "2/3", 0.2628]]}}, "measured": ["Measured at an unlisted temperature: a = 3.777 Å and c = 6.498 Å (Arnaud and Chevreton, Journal of Solid State Chemistry, 1981; COD 1008063). The relaxed volume is 2.8% larger. In the measured cell, the relaxed fractional coordinates put every atom within 0.03 Å of its measured place."], "notes_on_the_results": {"notes": ["Relaxed TiTe₂: space group P-3m1, 3 atoms in the primitive cell, 27.49 Å³ per atom, 6.10 g/cm³", "Neighbours: Ti has 6 Te at 2.78 Å [TiTe₆ octahedron, angles 86 to 94°]. Te has 3 Ti at 2.78 Å. The shortest Ti–Ti distance is 3.80 Å.", "The strongest bonds, judged by their lengths, form layers, and the shortest contact between those is Te–Te at 3.86 Å.", "Formation energy: −0.723 eV per atom, from hcp Ti (space group P6_3/mmc) and trigonal Te (space group P3_121).", "Magnetism: no moments. No lower state came from starting with parallel spins.", "Band gap (optB88-vdW): none, so it is a metal. The density of states at the Fermi level, averaged over about 0.1 eV, is 0.52 per eV per atom."]}, "run_times": {"this_calculation": ["VASP, optB88-vdW single point, 3 runs (3 atoms, light settings): from 30 s (375 k-points, spin-polarised) to 34 s (75 k-points, spin-polarised) on 16 vCPUs, summing to 95 s.", "The learned potential PET-OMat, finite-difference Hessian to precondition DFT's relaxation, 2 runs (3 atoms): 11 to 12 s each on 4 vCPUs (AMD EPYC).", "VASP, optB88-vdW relaxation, 2 runs (3 atoms): 1.9 min (288 k-points, 6 steps) and 3.2 min (1,536 k-points, 3 steps) on 16 vCPUs.", "VASP, optB88-vdW single point with band energies (3 atoms, 648 k-points, bands at 161 k-points): 82 s on 16 vCPUs (Intel Xeon).", "Together these used 2.2 vCPU-hours."]}}